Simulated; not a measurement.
{"formula": "BaLaPt10", "space_group": "Pmmm", "property": "electric field gradients and quadrupole couplings", "method": {"name": "r²SCAN", "program": "dft", "known_error": "These runs use's own PAW data, which differ from the ground state's."}, "notes": ["The gradients are for atoms at rest. Vzz is the tensor's principal value of largest size. A coupling is the size of eQVzz/h, for the isotope's tabulated quadrupole moment Q (Stone, IAEA, INDC(NDS)-0833, 2021). A site's number counts its element's sites in the structure's order.", "Spin–orbit coupling is left out, which can move the gradients at and beside Pt. In our tests it moved some heavy elements' by next to nothing, and Bi's in Bi₂Se₃ by over half."], "caution": "Some of these results are doubtful; see the notes after them.", "structure": {"cell": {"a": 4.357, "b": 5.503, "c": 9.524}, "sites": [["Ba", "1a", 0, 0, 0], ["La", "1g", 0, 0.5, 0.5], ["Pt", "1d", 0.5, 0, 0.5], ["Pt", "1f", 0.5, 0.5, 0], ["Pt", "2q", 0, 0, 0.3379], ["Pt", "2r", 0, 0.5, 0.1724], ["Pt", "4v", 0.5, 0.2532, 0.256]], "relaxed_in": "r²SCAN", "starting_structure": "a calculated one from the Alexandria database"}, "values": {"sites": {"Ba": {"Vzz_1e21_V_per_m2": 11.2, "asymmetry": 0.02, "isotope": "137Ba", "quadrupole_coupling_size_MHz": 64.1, "highest_NQR_line_MHz": 32.0}, "La": {"Vzz_1e21_V_per_m2": 14.2, "asymmetry": 0.09, "isotope": "139La", "quadrupole_coupling_size_MHz": 71.0, "highest_NQR_line_MHz": 15.2}, "Pt1": {"Vzz_1e21_V_per_m2": 15.4, "asymmetry": 0.94, "Vzz_axis": "along b"}, "Pt2": {"Vzz_1e21_V_per_m2": 15.8, "asymmetry": 1.0}, "Pt3": {"Vzz_1e21_V_per_m2": -15.7, "asymmetry": 0.19, "Vzz_axis": "along a"}, "Pt4": {"Vzz_1e21_V_per_m2": -16.7, "asymmetry": 0.26, "Vzz_axis": "along a"}, "Pt5": {"Vzz_1e21_V_per_m2": 16.5, "asymmetry": 0.88, "Vzz_axis": "at 90° to its shortest bond (to Pt)"}}}, "ground_state": {"method": "r²SCAN", "program": "dft", "energy_above_hull_meV_per_atom": 0, "magnetic_order": "none"}, "notes_on_the_results": {"notes": ["By Löwdin's projections in the DFT code, Pt2's d orbitals hold 8.97 electrons, and dxy + dx²−y² − (dxz + dyz)/2 − dz² is −0.22, with z along the axis of Vzz; Pt4's d orbitals hold 8.98 electrons, and dxy + dx²−y² − (dxz + dyz)/2 − dz² is +0.26, with z along the axis of Vzz; Pt5's d orbitals hold 8.94 electrons, and dxy + dx²−y² − (dxz + dyz)/2 − dz² is −0.21, with z along the axis of Vzz. These counts move charge from anions to cations, so they compare only between sites with like neighbours, and to about 0.03 electron. A positive imbalance makes Vzz more positive, but uneven p orbitals, which aren't counted, often outweigh it.", "The gradient at Pt1, Pt2, Pt3, Pt4 and Pt5 is what is left of large parts that cancel.", "At Ba and La, a coarser mesh of k-points may change the gradient by up to a quarter, or by 0.04 × 10²¹ V/m² where it is small.", "We haven't compared a gradient at Pt1, Pt2, Pt3, Pt4 and Pt5 with measurement, so the known error doesn't cover it.", "Where the asymmetry is near 1, Vzz's sign and axis say little."]}, "run_times": {"this_property": ["r²SCAN single point with electric field gradients (12 atoms, 880 k-points): 41 s on 4 vCPUs (AMD EPYC).", "r²SCAN single point with electric field gradients on a coarser k-mesh as a check (12 atoms, 392 k-points): 75 s on 4 vCPUs (Intel Xeon).", "r²SCAN single point (12 atoms, 392 k-points): 22 s on 16 vCPUs (AMD EPYC).", "Together these used 14 vCPU-minutes."]}}